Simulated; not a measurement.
{"formula": "Sc6NbAl5", "space_group": "Immm", "property": "orbital make-up of the electronic states", "method": {"name": "r²SCAN, with Löwdin's projections of the states", "program": "our DFT code", "known_error": "In our tests on 61 crystals, our DFT code and VASP agreed within 0.05 eV on a centre and 1 point on a share nine times in ten, but another choice of orbitals often changes a share by 10 to 60% of itself, and typically moves a centre by 0.1 eV, or by 0.3 for an early metal's d and 0.7 for a metal's p."}, "notes": ["Our DFT code projects the states on free atoms' orbitals, made orthogonal by Löwdin's method, and our own script averages over energy, so counts and shares are approximate.", "A shell's centre is the mean energy of the middle 80% of its filled states, over all its element's atoms, and its marks are the means around their 10% and 90% points. Its count includes its share of the bonds, so a formally empty shell has one too.", "Energies are from the Fermi level, and states are counted down to −17 eV. A shell may have gaps between its marks, so its centre is a mean and needn't be a level. Weight in a distant band can pull a mark far out, and the centre too.", "Densities of states are of both spins, and are converged to about 5%, except beside narrow peaks and in dips. Those at the Fermi level are averaged over about 0.1 eV, so beside a steep edge they take in its tail.", "The rest of the states lies in shells that aren't named, such as most elements' outer s, or in no orbital, as between the atoms. Most metals' empty p shells aren't projected on, so their neighbours' counts and shares take in part of that weight.", "The d shell of Sc is wide enough to take in part of the neighbours' states, so its weight in the filled states and at the Fermi level can be too high.", "The remaining notes are on the crystal's structure and ground state.", "r²SCAN can give a metal moments that are too large, or that the real one lacks, and can choose the wrong order."], "caution": "The crystal's structure or ground state is in some doubt; see the notes after the results.", "values": {"filled_shells": {"Sc 3d": {"electrons_per_atom": 1.9, "centre_eV": -1.47, "lower_mark_eV": -4.2, "upper_mark_eV": -0.2}, "Nb 4d": {"electrons_per_atom": 4.5, "centre_eV": -1.1, "lower_mark_eV": -2.9, "upper_mark_eV": -0.2}, "Al 3p": {"electrons_per_atom": 2.5, "centre_eV": -2.18, "lower_mark_eV": -5.0, "upper_mark_eV": -0.6}}, "states_at_the_fermi_level_per_eV_per_atom": 0.58, "mean_states_per_eV_per_atom_in_ranges_from_the_fermi_level": {"−1.5 to 0 eV": 0.81, "−0.3 to 0 eV": 0.84, "0 to 0.3 eV": 0.5, "0 to 1.5 eV": 0.71}, "shares_at_the_fermi_level_percent": {"Sc 3d": 56, "Nb 4d": 19, "Al 3p": 18, "the rest": 7}, "states_at_the_fermi_level_per_eV_per_atom_of_its_element": {"Sc 3d": 0.65, "Nb 4d": 1.33, "Al 3p": 0.25}}, "structure": {"cell": {"a": 4.782, "b": 6.815, "c": 14.438}, "sites": [["Sc", "4g", 0, 0.2521, 0], ["Sc", "8l", 0, 0.2484, 0.3324], ["Nb", "2b", 0, 0.5, 0.5], ["Al", "2c", 0.5, 0.5, 0], ["Al", "4i", 0, 0, 0.1583], ["Al", "4j", 0.5, 0, 0.3336]], "relaxed_in": "r²SCAN", "starting_structure": "a calculated one from the Alexandria database"}, "ground_state": {"method": "r²SCAN", "program": "our DFT code", "energy_above_hull_meV_per_atom": 27, "magnetic_order": "antiferromagnetic", "kind_of_order_is_decided_in_this_method": false}, "notes_on_the_results": {"notes": ["Within 1.5 eV of the Fermi level the density of states, per eV and atom and averaged over about 0.1 eV, is highest (1.26) at the upper end of that range. Within 1.5 eV of the Fermi level it is lowest (0.25) at +0.70 eV.", "The remaining notes are on the crystal's structure and ground state.", "The magnetic order is undecided, since the lowest states are too close to rank with confidence."]}, "run_times": {"this_property": ["Our DFT code, r²SCAN single point with density of states (24 atoms, 8×8×8 k-mesh, 15×15×15 k-mesh for the density of states, spin-polarised): 9.8 min on 16 vCPUs (AMD EPYC)."]}}